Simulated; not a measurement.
{"formula": "Y5ScIn4", "space_group": "P4/mmm", "property": "electric field gradients and quadrupole couplings", "method": {"name": "r²SCAN", "program": "dft", "known_error": "In our tests on 74 crystals, none a known magnet or with a U, 83 quadrupole couplings lay typically 10% from the measured ones, but small ones can be far off, and in four salts with nearly degenerate d orbitals Fe's Mössbauer splittings were mostly 1.6 to 3 times too large."}, "notes": ["The gradients are for atoms at rest. Vzz is the tensor's principal value of largest size. A coupling is the size of eQVzz/h, for the isotope's tabulated quadrupole moment Q (Stone, IAEA, INDC(NDS)-0833, 2021). A site's number counts its element's sites in the structure's order.", "Spin–orbit coupling is left out, which can move the gradients at and beside In. In our tests it moved some heavy elements' by next to nothing, and Bi's in Bi₂Se₃ by over half.", "The remaining notes are on the crystal's structure and ground state.", "r²SCAN can give a metal moments that are too large, or that the real one lacks, and can choose the wrong order."], "caution": "Some of these results are doubtful; see the notes after them.", "values": {"sites": {"Y1": {"Vzz_1e21_V_per_m2": -0.26, "asymmetry": 0.0}, "Y2": {"Vzz_1e21_V_per_m2": -0.29, "asymmetry": 0.0}, "Y3": {"Vzz_1e21_V_per_m2": -0.47, "asymmetry": 0.0}, "Sc": {"Vzz_1e21_V_per_m2": 2.58, "asymmetry": 0.0, "isotope": "45Sc", "quadrupole_coupling_size_MHz": 13.7, "highest_NQR_line_MHz": 2.94}, "In1": {"Vzz_1e21_V_per_m2": -0.88, "asymmetry": 0.0, "Vzz_axis": "along c", "isotope": "115In", "quadrupole_coupling_size_MHz": 16.5, "highest_NQR_line_MHz": 2.75}, "In2": {"Vzz_1e21_V_per_m2": -3.43, "asymmetry": 0.0, "Vzz_axis": "along c", "isotope": "115In", "quadrupole_coupling_size_MHz": 64.0, "highest_NQR_line_MHz": 10.7}}}, "structure": {"cell": {"a": 3.756, "c": 19.174}, "sites": [["Y", "1a", 0, 0, 0], ["Y", "2g", 0, 0, 0.1969], ["Y", "2g", 0, 0, 0.3931], ["Sc", "1d", 0.5, 0.5, 0.5], ["In", "2h", 0.5, 0.5, 0.0986], ["In", "2h", 0.5, 0.5, 0.2974]], "relaxed_in": "r²SCAN", "starting_structure": "a calculated one from the Alexandria database"}, "ground_state": {"method": "r²SCAN", "program": "dft", "energy_above_hull_meV_per_atom": 92, "magnetic_order": "antiferromagnetic"}, "notes_on_the_results": {"notes": ["At In1, a coarser mesh of k-points changes the gradient by 21%.", "By Löwdin's projections, In1's p orbital along the axis of Vzz holds 0.80 electrons, and the two across it 0.78 each on average; In2's p orbital along the axis of Vzz holds 0.88 electrons, and the two across it 0.78 each on average. These counts move charge from anions to cations, so they compare only between sites with like neighbours, and to about 0.03 electron. In our tests an imbalance of under 0.2 electron followed the gradient poorly.", "At Y1, Y2, Y3 and Sc, a coarser mesh of k-points may change the gradient by up to a quarter, or by 0.04 × 10²¹ V/m² where it is small.", "The gradients are those of the magnetic state, whose order, uneven filling of the orbitals or slight distortion can give a site a gradient or an asymmetry that the structure's symmetry forbids. Where it makes a site's atoms differ, the largest is given. Vzz runs from −0.88 to −0.83 at In1, from −0.26 to −0.15 at Y1, from −0.29 to −0.21 at Y2 and from −0.47 to −0.44 at Y3. An NQR line leaves out the hyperfine field of that order, which would split it.", "The remaining notes are on the crystal's structure and ground state.", "Against the structure on which the magnetic orders were first compared, the lowest one's relaxation strains the crystal by up to 2.2% and shifts atoms by up to 0.09 Å."]}, "run_times": {"this_property": ["r²SCAN single point with electric field gradients, 2 runs (40 atoms, spin-polarised): 3.0 min (121 k-points) and 6.5 min (196 k-points) on 16 vCPUs (AMD EPYC).", "r²SCAN single point (40 atoms, 169 k-points, spin-polarised): 4.8 min on 16 vCPUs (AMD EPYC).", "Together these used 3.8 vCPU-hours."]}}